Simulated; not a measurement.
{"formula": "Bi3Mg2Sb3O14", "space_group": "R-3m", "property": "Seebeck coefficient against doping and temperature", "of": {"carriers": "electrons"}, "method": {"name": "Boltzmann equation at a constant relaxation time, on r²SCAN's bands with spin–orbit coupling", "program": "The DFT code and BoltzTraP2 26.3.1", "known_error": "In our only tests with gaps over 1 eV in r²SCAN, on three oxides and TiCoSb, whose gaps reach 2.2 eV, it fell short of all 14 measured coefficients, typically by a third."}, "notes": ["BoltzTraP2 interpolated the bands from 95 k-points that symmetry leaves distinct, and misses further points near the edges by about 1 meV.", "Each mass is that of one parabolic band with as many electrons and the same conductivity or Seebeck coefficient.", "The values without an axis are for grains of all orientations side by side.", "While one sign of carrier conducts, the coefficient depends on how the relaxation time changes with energy, and not on its length. The second set of values has scattering in proportion to the density of states, which in doped crystals missed measurements by more, nearly always falling short, and sometimes had the wrong sign.", "Doping only moves the Fermi level in the static crystal's bands, which is crude at 10²¹ per cm³. Phonon drag and polarons are left out, and whether the crystal can be so doped or so heated isn't calculated.", "The remaining notes are on the crystal's structure and ground state.", "With spin–orbit coupling a gap in r²SCAN is usually too narrow, so it needn't be nearer the real one than the gap without."], "caution": "Some of these results are doubtful; see the notes after them.", "values": {"net_doping_per_cm3": [1e+18, 1e+19, 1e+20, 1e+21], "seebeck_coefficient_microvolt_per_K": {"300 K": [-485, -290, -123, -68], "600 K": [-604, -408, -225, -102], "900 K": [-678, -480, -288, -123]}, "seebeck_coefficient_with_scattering_by_density_of_states_microvolt_per_K": {"300 K": [-422, -229, -66, 6], "600 K": [-517, -320, -134, -16], "900 K": [-583, -385, -193, -44]}, "seebeck_coefficient_by_axis_microvolt_per_K": {"a": {"300 K": [-488, -293, -126, -68], "600 K": [-609, -412, -229, -103], "900 K": [-682, -484, -292, -125]}, "c": {"300 K": [-477, -282, -112, -70], "600 K": [-588, -392, -209, -95], "900 K": [-662, -465, -274, -114]}}, "conductivity_over_relaxation_time_1e18_per_ohm_m_s": {"300 K": [0.028, 0.27, 2.5, 15], "600 K": [0.021, 0.21, 2.0, 14], "900 K": [0.016, 0.16, 1.6, 12]}, "conductivity_over_relaxation_time_by_axis_1e18_per_ohm_m_s": {"a": {"300 K": [0.031, 0.31, 2.8, 18], "600 K": [0.025, 0.25, 2.3, 17], "900 K": [0.02, 0.19, 1.9, 14]}, "c": {"300 K": [0.02, 0.2, 1.7, 8.3], "600 K": [0.014, 0.14, 1.3, 7.7], "900 K": [0.01, 0.1, 0.95, 6.6]}}, "fermi_level_above_the_conduction_band_bottom_eV": {"300 K": [-0.08, -0.02, 0.07, 0.23], "600 K": [-0.23, -0.11, 0.02, 0.21], "900 K": [-0.41, -0.24, -0.05, 0.18]}, "conductivity_mass_in_electron_masses": {"300 K": [1.0, 1.0, 1.1, 1.9], "600 K": [1.3, 1.3, 1.4, 2.1], "900 K": [1.7, 1.7, 1.8, 2.4]}, "seebeck_mass_in_electron_masses": {"300 K": [0.94, 0.94, 1.0, 2.3], "600 K": [1.2, 1.2, 1.3, 1.8], "900 K": [1.4, 1.4, 1.4, 1.6]}, "highest_power_factor_over_relaxation_time_1e10_W_per_m_K2_s": {"300 K": 6.9, "600 K": 15, "900 K": 20}, "doping_at_that_power_factor_per_cm3": {"300 K": 1e+21, "600 K": 7e+20, "900 K": 6e+20}, "seebeck_coefficient_at_that_power_factor_microvolt_per_K": {"300 K": -68, "600 K": -116, "900 K": -162}, "with_a_coefficient_of_at_least_100_microvolt_per_K": {"highest_power_factor_over_relaxation_time_1e10_W_per_m_K2_s": {"300 K": 3.7}, "doping_at_that_power_factor_per_cm3": {"300 K": 9e+19}, "seebeck_coefficient_at_that_power_factor_microvolt_per_K": {"300 K": -130}}, "gap_of_these_bands_eV": 2.8}, "structure": {"cell": {"a": 7.404, "c": 17.713}, "sites": [["Bi", "9d", 0.5, 0, 0.5], ["Mg", "3a", 0, 0, 0], ["Mg", "3b", 0, 0, 0.5], ["Sb", "9e", 0.5, 0, 0], ["O", "6c", 0, 0, 0.1113], ["O", "18h", 0.1345, 0.8655, 0.6866], ["O", "18h", 0.1426, 0.8574, 0.4419]], "relaxed_in": "r²SCAN", "starting_structure": "a guess, made by putting other elements into another crystal's structure, and relaxing or resizing it with learned potentials"}, "ground_state": {"method": "r²SCAN", "program": "dft", "energy_above_hull_meV_per_atom": 7, "magnetic_order": "none"}, "notes_on_the_results": {"notes": ["The bands have a gap of 2.80 eV, against a gap of 3.29 eV without spin–orbit coupling.", "Within 0.3 eV of their bottom, the conduction bands have minima at the zone-boundary point k = (0, 0, 1.5) (one valley). Here k is in the reciprocal axes of the conventional cell. Valleys with a barrier of under 15 meV between them count as one.", "The highest power factor is sought among the dopings of 10¹⁷ to 10²¹ per cm³ that give the coefficient the carriers' own sign, and leave the Fermi level within 0.5 eV of the gap. At 300 K it is still rising at one of those limits. At 300 K its coefficient is under 100 μV/K in size, so the carriers' own conduction of heat would leave a poor thermoelectric.", "The remaining notes are on the crystal's structure and ground state.", "Without spin–orbit coupling, a wide gap in r²SCAN of an oxide of Bi is typically within about 10% of the measured edge of absorption."]}, "run_times": {"this_property": ["r²SCAN+SOC single point with band energies, 2 runs (22 atoms, 50 k-points): 13 s (bands at 19 k-points) and 76 s (bands at 116 k-points) on 16 vCPUs.", "BoltzTraP2, band interpolation and Boltzmann transport (22 atoms, 10 bands, 95 irreducible k-points): 4 s on 4 vCPUs (AMD EPYC).", "BoltzTraP2, band interpolation and search for valleys (22 atoms, 10 bands, 95 irreducible k-points): 2 s on 4 vCPUs (AMD EPYC).", "Together these used 24 vCPU-minutes."]}}